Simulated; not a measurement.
{"formula": "Fe3InGe2", "space_group": "P6/mmm", "property": "magnetic ground state among collinear orders", "method": {"name": "r²SCAN", "program": "dft", "known_error": "On metals of V to Ni other than oxides and halides in our tests, it told rightly whether a magnet has a net moment or is an antiferromagnet in 82 of 96, made strong magnets' net moments 14% too large on average, and gave moments to 13 of 22 that have no magnetic order. Its competing phases and elements may have used any of our builds. Put on one zero, their energies agreed within 0.13 meV per atom in nine of ten, but about one magnetic run in fifty ended in another state."}, "notes": ["The moments are spins alone, and a site's is that within a sphere whose radius is about 0.4 of its atom's shortest bond.", "r²SCAN puts the magnetic metals Cr, Fe and Co too low in energy beside many of their compounds, so one that has been made can seem unstable, most of all where that element is among its competing phases.", "Plain r²SCAN's moments in the antiferromagnetic metals that we tested were about right where the measured ones are large, but 1 to 2 μB too high where those are about 2 μB or less. Plain r²SCAN also gives moments, small or large, to many metals that have no magnetic order."], "caution": "Some of these results are doubtful; see the notes after them.", "structure": {"cell": {"a": 5.205, "c": 3.978}, "sites": [["Fe", "3f", 0.5, 0, 0], ["In", "1a", 0, 0, 0], ["Ge", "2d", "1/3", "2/3", 0.5]], "relaxed_in": "r²SCAN", "starting_structure": "a calculated one, made by putting other elements into a structure from the Materials Project or the Crystallography Open Database and relaxing it with the learned potential PET-OMat"}, "values": {"magnetic_order": "antiferromagnetic", "kind_of_order_is_decided_in_this_method": true, "net_moment_μB_per_formula_unit": 0.0, "site_moments_μB": {"Fe": [2.34, -2.34], "In": [0.09, -0.09]}, "list_of_orders": [{"order": "the ground state's order (spins opposed in none of the Fe–Fe pairs at 2.60 Å, all at 4.00 Å and none at 4.50 Å)", "energy_meV_per_magnetic_atom": -42}, {"order": "parallel spins", "energy_meV_per_magnetic_atom": 0}, {"order": "spins opposed in 1/3 of the Fe–Fe pairs at 2.60 Å, all at 4.00 Å and 2/3 at 4.50 Å", "energy_meV_per_magnetic_atom": 71}, {"order": "spins opposed in 1/3 of the Fe–Fe pairs at 2.60 Å, none at 4.00 Å and 2/3 at 4.50 Å", "energy_meV_per_magnetic_atom": 124}]}, "ground_state": {"method": "r²SCAN", "program": "dft", "energy_above_hull_meV_per_atom": 58}, "notes_on_the_results": {"notes": ["By their coarse meshes of k-points, the list's energies can be several meV off.", "Spins are parallel out to 2.60 Å, and opposed in all of the Fe–Fe pairs at 3.98 Å and in none at 4.51 Å. The spins form alternating (001) layers, 4.0 Å apart.", "This is the lowest state found from 14 collinear starts. The list's distances and energies, per Fe, are from rougher runs with fewer k-points, on the structure relaxed from parallel spins. With the two compared states relaxed and with the full k-points, this state lies 42 meV per Fe below parallel spins. The list leaves out further states, from +141 up."]}}